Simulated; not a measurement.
{"formula": "Ta4MoS8", "space_group": "P6_3/mmc", "property": "relaxed structure and formation energy", "method": {"name": "r²SCAN", "program": "dft", "known_error": "On compounds other than oxides and halides in our tests, it missed measured formation enthalpies by 0.06 eV per atom and volumes by 1.6% on average. Its competing phases and elements may have used any of our builds. Put on one zero, their energies agreed within 0.13 meV per atom in nine of ten, but about one magnetic run in fifty ended in another state."}, "notes": ["A learned potential took the relaxation's first steps, and DFT finished it. No distortion of lower symmetry was looked for, except any that an order of spins or orbitals brings, so the crystal may be unstable against one.", "The values with spin–orbit coupling rest on a further run, with no atom moved and the spins started along c. All the others leave it out.", "The hull is built from a list of measured and predicted phases of these elements, in the same method. Most of those were relaxed by a learned potential and then loosely by DFT, which in a few left the potential's cell as it was.", "In our tests the cohesive energies of 22 transition metals missed by 0.4 eV per atom on average, and a compound carries its elements' errors in proportion.", "The states at the Fermi level are averaged over about 0.1 eV.", "A label such as Ta1 counts that element's sites, in the structure's order.", "The formation energy is relative to bcc Ta, bcc Mo and orthorhombic S₈.", "A non-collinear magnetic order, of which none was calculated, may be lower.", "r²SCAN can give a metal moments that are too large, or that the real one lacks, and can choose the wrong order."], "structure": {"cell": {"a": 6.651, "c": 12.376}, "sites": [["Ta", "2b", 0, 0, 0.25], ["Ta", "6h", 0.4936, 0.9872, 0.25], ["Mo", "2a", 0, 0, 0], ["S", "4f", "1/3", "2/3", 0.1205], ["S", "12k", 0.1677, 0.3354, 0.6243]], "relaxed_in": "r²SCAN", "before_relaxation": {"source": "a guess, made by putting other elements into another crystal's structure, and relaxing or resizing it with learned potentials", "space_group": "P6_3/mmc", "cell": {"a": 6.629, "c": 12.339}, "sites": [["Ta", "2b", 0, 0, 0.25], ["Ta", "6h", 0.4959, 0.9918, 0.25], ["Mo", "2a", 0, 0, 0], ["S", "4f", "1/3", "2/3", 0.1225], ["S", "12k", 0.1657, 0.3314, 0.6222]]}}, "values": {"formation_energy_eV_per_atom": -1.198, "energy_above_hull_meV_per_atom": 0, "cohesive_energy_eV_per_atom": 5.9, "band_gap_eV": 0.0, "states_at_fermi_level_per_eV_per_atom": 0.13, "unenhanced_sommerfeld_coefficient_mJ_per_K2_per_mol_of_atoms": 0.31, "density_g_per_cm3": 7.54, "volume_Å3_per_atom": 18.24, "magnetic_order": "antiferromagnetic", "kind_of_order_is_decided_in_this_method": true, "net_moment_μB_per_formula_unit": 0.0, "formation_energy_with_spin_orbit_eV_per_atom": -1.192, "band_gap_with_spin_orbit_eV": 0.0, "states_at_fermi_level_with_spin_orbit_per_eV_per_atom": 0.1, "dimensions_of_bonding": 3, "is_polar": false, "nearest_neighbours_Å": {"Ta–S": 2.45, "Mo–S": 2.47}, "neighbours": {"Ta1": "6 S at 2.48 Å, 2 Mo at 3.09 Å and 6 Ta at 3.33 Å [TaS₆ trigonal prism]", "Ta2": "6 S (2 at 2.45 and 4 at 2.50 Å) and 6 Ta (2 at 3.20, 2 at 3.33 and 2 at 3.45 Å) [TaS₆ trigonal prism]", "Mo": "6 S at 2.47 Å and 2 Ta at 3.09 Å [MoS₆ octahedron, angles 85 to 95°]", "S1": "3 Ta at 2.45 Å", "S2": "1 Mo at 2.47 Å and 3 Ta (1 at 2.48 and 2 at 2.50 Å)"}, "lowest_mixture_of_other_formulas": [{"formula": "Ta5S8", "space_group": "P6_3/mmc", "share_of_atoms": 0.5, "formation_energy_eV_per_atom": -1.24, "structure_is_by_analogy": true}, {"formula": "Ta3MoS6", "space_group": "P6_322", "share_of_atoms": 0.385, "formation_energy_eV_per_atom": -1.146, "structure_is_by_analogy": true}, {"formula": "MoS2", "space_group": "P6_3/mmc", "share_of_atoms": 0.115, "formation_energy_eV_per_atom": -0.977, "structure_is_from": "the Materials Project"}], "energy_above_that_mixture_meV_per_atom": -25}, "notes_on_the_results": {"notes": ["Through its 6 S, Ta1 shares faces with 2 Mo, and edges with 6 Ta. Through its 6 S, Ta2 shares edges with 6 Ta, and corners with 4 Mo. Through its 6 S, Mo shares faces with 2 Ta, and corners with 12 Ta.", "Learned potentials relaxed some other structures of this formula and put them higher, and DFT didn't calculate them. The nearest is in space group P-3m1, and is estimated to lie about 110 meV per atom higher.", "The relaxed crystal is itself among the listed phases, one built by analogy with a form of CrNb₄S₈."]}, "run_times": {"relaxation_and_ground_state": ["The learned potential PET-MAD, first guess at the structure, which DFT may not use (26 atoms): 18 s on 4 vCPUs (Intel Xeon).", "r²SCAN single point, 2 runs (26 atoms): 14 s (81 k-points, light settings) and 26 s (32 k-points, spin-polarised) on 4 vCPUs (AMD EPYC).", "r²SCAN single point, 11 runs (spin-polarised): from 8 s (26 atoms, 108 k-points, light settings) to 67 s (52 atoms, 128 k-points) on 16 vCPUs (AMD EPYC), summing to 5.0 min.", "r²SCAN relaxation (26 atoms, 108 k-points, spin-polarised, 7 steps): 27 s on 16 vCPUs (AMD EPYC).", "r²SCAN single point with band energies (52 atoms, 128 k-points, bands at 68 k-points, spin-polarised): 2.5 min on 16 vCPUs (AMD EPYC).", "r²SCAN single point with density of states (52 atoms, 45 k-points, 360-point k-mesh for the density of states, spin-polarised): 1.7 min on 16 vCPUs (AMD EPYC).", "r²SCAN+SOC single point with density of states (52 atoms, 45 k-points, 360-point k-mesh for the density of states): 7.4 min on 16 vCPUs (AMD EPYC).", "Together these used 4.6 vCPU-hours."]}}